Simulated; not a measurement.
{"formula": "Ti2VGa3", "space_group": "Immm", "property": "magnetic ground state among collinear orders", "method": {"name": "r²SCAN", "program": "dft", "known_error": "On metals of V to Ni other than oxides and halides in our tests, it told rightly whether a magnet has a net moment or is an antiferromagnet in 82 of 96, made strong magnets' net moments 14% too large on average, and gave moments to 13 of 22 that have no magnetic order. Its competing phases and elements may have used any of our builds. Put on one zero, their energies agreed within 0.13 meV per atom in nine of ten, but about one magnetic run in fifty ended in another state."}, "notes": ["The moments are spins alone, and a site's is that within a sphere whose radius is about 0.4 of its atom's shortest bond.", "Plain r²SCAN's moments in the antiferromagnetic metals that we tested were about right where the measured ones are large, but 1 to 2 μB too high where those are about 2 μB or less. Plain r²SCAN also gives moments, small or large, to many metals that have no magnetic order."], "caution": "Some of these results are doubtful; see the notes after them.", "values": {"magnetic_order": "antiferromagnetic", "kind_of_order_is_decided_in_this_method": true, "net_moment_μB_per_formula_unit": 0.0, "site_moments_μB": {"Ti": [0.25, -0.25], "V": [0.99, -0.99]}, "list_of_orders": [{"order": "the ground state's order (spins opposed in none of the V–V pairs at 3.58 Å and all at 3.89 Å)", "energy_meV_per_magnetic_atom": -38}, {"order": "spins opposed in all of the V–V pairs at 3.58 Å and all at 3.89 Å (0.5 μB on V)", "energy_meV_per_magnetic_atom": -13.5}, {"order": "no moments", "energy_meV_per_magnetic_atom": 0}, {"order": "spins opposed in all of the V–V pairs at 3.58 Å and none at 3.89 Å", "energy_meV_per_magnetic_atom": 32}]}, "structure": {"cell": {"a": 3.605, "b": 3.874, "c": 13.465}, "sites": [["Ti", "4i", 0, 0, 0.1621], ["V", "2b", 0, 0.5, 0.5], ["Ga", "2d", 0.5, 0, 0.5], ["Ga", "4i", 0, 0, 0.3588]], "relaxed_in": "r²SCAN", "starting_structure": "a calculated one from the Alexandria database"}, "ground_state": {"method": "r²SCAN", "program": "dft", "energy_above_hull_meV_per_atom": 60}, "notes_on_the_results": {"notes": ["By their coarse meshes of k-points, the list's energies can be several meV off.", "Spins are parallel out to 3.61 Å, and opposed in all of the V–V pairs at 3.87 Å and in all at 5.29 Å. The spins form alternating (011) layers, 3.7 Å apart. Only some starts reach its moments, and DFT often gives such a metal moments that the real one lacks, so this one's may not be real.", "This is the lowest state found from eight collinear starts. The list's distances and energies, per V, are from rougher runs with fewer k-points, on the structure relaxed from parallel spins. With the two compared states relaxed and with the full k-points, this state lies 43 meV per V below the state without moments."]}}